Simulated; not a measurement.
{"material": "amorphous Si₉₀Zr₁₀ oxide", "nominal_atomic_percent": {"O": 66.67, "Si": 30.0, "Zr": 3.33}, "how_its_cells_were_made": "The learned potential PET-MAD-S 1.6 cooled 6 melts of about 100 atoms (starting temperature 4300 to 4500 K) at 95 to 99 K/ps, with its pressure corrected to DFT's, to 45% of their starting temperature, and then to 300 K in a few ps. VASP, in r²SCAN+rVV10 without spin, then relaxed each glass's atoms and volume at 0 K. Springs kept the hot anions from pairing. So fast a quench leaves more disorder than a real glass has, and the composition may really crystallise or unmix.", "cell": "Number 4 of 6. One cell's values scatter about the glass's.", "atoms_in_the_cell": {"O": 66, "Si": 30, "Zr": 3}, "structure": {"method": "A learned potential's quench, last relaxed in r²SCAN+rVV10 by our DFT code.", "cubic_cell_side_angstrom": 11.604, "positions_angstrom": {"O": [[6.24, 3.32, 3.79], [1.32, 10.76, 8.03], [5.58, 0.56, 9.7], [5.21, 7.18, 3.19], [3.73, 7.78, 11.16], [8.26, 2.27, 5.12], [7.67, 1.38, 2.75], [8.32, 2.98, 7.58], [4.96, 5.6, 10.27], [8.9, 10.95, 1.74], [3.77, 0.08, 6.68], [3.32, 5.33, 3.06], [6.03, 7.74, 0.74], [10.58, 2.25, 6.41], [3.16, 7.18, 4.97], [9.74, 9.55, 11.37], [4.16, 10.43, 3.88], [6.05, 3.19, 10.37], [9.87, 8.53, 2.14], [9.55, 3.84, 0.72], [7.55, 5.28, 6.16], [11.22, 1.03, 8.63], [1.53, 2.11, 7.07], [5.94, 3.24, 6.44], [4.29, 9.65, 1.36], [3.11, 8.99, 6.94], [4.29, 6.6, 7.35], [5.86, 10.11, 8.06], [3.87, 1.81, 11.16], [8.12, 9.89, 9.29], [3.61, 3.1, 1.75], [9.63, 4.99, 9.75], [7.73, 6.74, 2.34], [11.45, 3.61, 2.09], [3.57, 10.36, 9.23], [8.52, 10.92, 4.29], [10.68, 9.97, 9.02], [0.19, 4.02, 10.94], [2.57, 6.0, 9.59], [3.85, 2.89, 5.09], [5.04, 5.32, 5.03], [6.43, 10.66, 2.57], [8.8, 3.78, 3.2], [10.15, 5.9, 2.6], [0.78, 11.32, 10.58], [1.71, 8.43, 9.11], [9.43, 6.7, 0.3], [9.3, 7.62, 9.6], [1.93, 0.95, 1.08], [5.59, 9.68, 10.67], [7.43, 5.67, 10.67], [11.5, 3.68, 8.38], [11.14, 1.61, 0.3], [5.49, 5.2, 1.58], [8.05, 9.58, 6.63], [6.38, 11.37, 5.6], [3.1, 5.35, 0.46], [0.12, 6.19, 9.22], [5.67, 8.37, 5.73], [8.73, 0.41, 6.78], [7.01, 7.73, 8.18], [4.16, 2.5, 8.63], [4.4, 0.62, 1.9], [1.7, 6.75, 7.16], [6.54, 4.83, 8.38], [11.47, 10.75, 1.35]], "Si": [[5.15, 10.64, 9.44], [0.15, 11.18, 9.08], [6.15, 6.67, 1.95], [7.85, 11.37, 2.87], [7.2, 4.04, 7.12], [11.2, 4.7, 9.57], [9.5, 9.22, 9.83], [5.25, 3.67, 5.02], [6.28, 4.76, 9.98], [3.6, 6.21, 10.79], [4.15, 6.3, 4.04], [9.27, 7.04, 1.86], [4.93, 2.05, 9.96], [7.93, 10.98, 5.8], [0.55, 0.34, 0.46], [3.9, 4.68, 1.69], [0.05, 2.26, 7.63], [3.43, 1.61, 1.09], [7.73, 2.69, 3.67], [2.44, 9.66, 8.33], [3.1, 7.33, 6.58], [4.81, 10.75, 2.45], [9.01, 1.97, 6.49], [8.92, 6.27, 10.45], [1.49, 6.86, 8.77], [11.06, 3.2, 0.52], [4.89, 8.73, 0.18], [10.04, 9.93, 1.29], [7.3, 9.29, 8.04], [9.96, 4.33, 2.25]], "Zr": [[4.79, 10.22, 5.74], [6.18, 6.75, 6.7], [3.46, 1.96, 6.85]]}}, "density": {"method": "The volume that VASP's r²SCAN+rVV10 gave after the learned potential's quench.", "known_error": "It was 4% from the measured density (root mean square) in 45 oxide glasses and dense films.", "caution": "Some of these results are doubtful; see the notes after them.", "g_per_cm3": 2.31, "notes_on_the_results": {"caution": ["In this cell, 10% of the volume lies over 2.2 Å from any atom, where another cell of this glass has 3%. Such holes can put the density, the conductivity and the dielectric constants far under a dense film's."]}}, "thermal_conductivity": {"method": "Calculated by the harmonic theory of Allen and Feldman, in r²SCAN+rVV10 without spin, by our plane-wave PAW DFT code. That relaxed the cell's atoms again at its volume, to 0.003 eV/Å, and found its force constants by perturbation theory, at 500 eV and Γ. They were interpolated to 4×4×4 wavevectors, with the long-ranged forces of the Born charges. A mode's diffusivity sums its couplings to the others by the heat flux, and we gave that sum's delta function a Gaussian's standard deviation of 1.5 meV, which is four spacings of the lower half of the modes. The modes have Bose–Einstein statistics, and the structure is frozen at every temperature. Anharmonicity, the long free paths of sound waves, any electrons' heat and a film's interfaces are left out.", "known_error": "It usually reads low, and it failed its check on films. For about 55 bulk oxide glasses at room temperature, it gave a median 0.8 of the measured value, and 0.65 to 1.1 for eight in ten. About a quarter of those were measured as diffusivities, which we multiplied by our own heat capacities. For 19 oxide and nitride films the median was 0.8 too, but that range was 0.5 to 1.6, and it predicted the changes between one laboratory's films no better than assuming none. In–Zn and In–Ga–Zn oxides read 0.45 to 0.75, and no oxide of Hf or Zr could be checked. Other temperatures are nearly unchecked, and the cold values can be much lower still, as Si₃N₄'s was at 100 K.", "at_300_k_w_per_m_k": 0.816, "along_x_y_and_z_at_300_k_w_per_m_k": [0.71, 1.0, 0.738], "by_temperature_w_per_m_k": {"100 K": 0.416, "150 K": 0.572, "200 K": 0.679, "250 K": 0.757, "300 K": 0.816, "400 K": 0.898, "500 K": 0.949, "600 K": 0.982}}, "dielectric_response": {"method": "Perturbation theory in r²SCAN+rVV10 by our DFT code, on a shifted 2×2×2 mesh, with the ions' part from the harmonic modes at Γ. One soft mode can dominate that part in a cell.", "known_error": "These weren't themselves checked against measurements. In 356 oxide cells both constants were a median 2% above those of a method in VASP, whose static constant erred by about 25% against measured oxides. That one was 1.6 to 1.8 times too high for five of nine films with much La or Zr, and only 0.4 to 0.6 of the four highest measured constants, those of Nb₂O₅, SrTa₂O₆, LaLuO₃ and a bismuth borate.", "electronic_dielectric_constant": 2.2, "static_dielectric_constant": 4.1, "mean_born_charges_e": {"O": -1.65, "Si": 3.21, "Zr": 4.21}}, "run_times": ["r²SCAN+rVV10 relaxation, perturbation theory with a field and Allen–Feldman sums in our DFT code (99 atoms): 796 s on 16 vCPUs (AMD EPYC)."]}